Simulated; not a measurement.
{"molecule": "NiCl2(AsH3)", "what": "How (arsine)dichloronickel ionises, takes up an electron and breaks into ions, in the gas", "formula": "H3AsCl2Ni", "ligands": {"AsH3": "arsine"}, "about": "Each species is calculated as one molecule in vacuum, in its lowest form found. Molecules are chosen to fill series, and some have never been made.", "series": ["The ions of MCl2(AsH3), in the gas", "The ions of NiCl2L (L neutral), in the gas", "Ions by the loss of Cl from MCl2(AsH3), in the gas", "Ions by the loss of Cl from NiCl2L (L neutral), in the gas", "Ions by the loss of AsH3 from MCl2(AsH3), in the gas", "Ions by the loss of L from NiCl2L (L neutral), in the gas"], "method": {"program": "PySCF 2.15.1, with density fitting. Our own code converges most of its orbitals, by direct minimisation, moves the atoms, and does some of its sums in a faster order.", "structures": "Relaxed in ωB97X-D3(BJ) and def2-TZVP (def2-SVP on C and H past 12 atoms), with core potentials beyond Kr, and with diffuse s and p functions for an anion. Differences of its forces gave the harmonic vibrations. Hirshfeld's charges and spins rest on spherical, spin-restricted Hartree–Fock atoms in their ground configurations, with fractional fillings.", "search": "A neutral's shapes, conformers and spins were searched with the learned potential OrbMol-v2, and then with DFT. Each ion was relaxed in its likely spins, first in def2-SVP, from the neutral's structure, from forms that the potential proposed and, with up to 8 atoms, from stretched and bent ones. It's the lowest form that any start reached, even if its bonds changed. Other isomers weren't searched for, and may lie lower.", "energies": "Differences of single points on those structures, with all electrons and scalar relativity (X2C), in x2c-TZVPPall with diffuse s, p and d functions (on H, x2c-TZVPall with a diffuse s). Each electronic state is the lowest found in ωB97X-D3(BJ), and the other methods start from it. Open shells are unrestricted, and so is a singlet where that was found to lower it. The main method is ωB97M-V, whose VV10 term is added after convergence, and B2GP-PLYP is a double hybrid. Each species has the spin that is lowest in ωB97M-V, unless all three other functionals put another lower. PBE0, and r²SCAN more so, tend to spread a hole or an extra electron too widely, which makes such ions too stable. An anion counts only if it holds its electron, in ωB97M-V and at its own structure, since the energy of one that doesn't depends on the basis.", "CCSD(T)": "On BHandHLYP's determinant of the same state, in x2c-QZVPPall with diffuse s to f functions (on H, x2c-TZVPPall with diffuse s and p). The empty orbitals are cut to the natural ones with fillings over about 10⁻⁴, and MP2 adds the rest. The valence is correlated, with the outer core of groups 1 to 12 and the filled d shell of groups 13 and 14. It isn't extrapolated to a complete basis.", "shared_terms": "Every method's value includes the same spin–orbit shift, from two-component X2C with Boettger's screening, in a split-valence basis, with 30% exact and 70% non-collinear Slater exchange, whose spin part is scaled where a transition metal's spin would otherwise change. In tests that scaling itself lowered a state by up to 0.14 eV (2% of an ionisation energy), and which states had it isn't recorded. The shift can also miss much of a degenerate level's lowering, which matters most in small radicals of heavy metals. Adiabatic values and thresholds are for 0 K, with the same unscaled zero-point energies. Vertical ones have none. An affinity is positive where the anion lies below the neutral.", "neutrals_whose_search_was_refined_in_PBE0-D3(BJ)_in_dft": ["NiCl2(AsH3)", "NiCl2", "AsH3"]}, "checks_against_measurements": ["On 24 measured vertical ionisation energies of transition metals' compounds (d⁰ and d¹⁰ halides and oxides, metallocenes and two carbonyls), ωB97M-V is off by a mean of 0.22 eV (2.3%), which passes the limit of 5% that was set beforehand, as do its trends. It had no case like this one, so this counts as unchecked.", "On 23 measured adiabatic ionisation energies of transition metals' compounds (small oxides, carbonyls, Cp compounds and three monofluorides), ωB97M-V is off by a mean of 0.22 eV (2.9%), which passes the limit of 5% that was set beforehand, as do its trends. It had no case like this one, so this counts as unchecked.", "On 36 measured adiabatic electron affinities of transition metals' compounds (mostly oxides and carbonyls, with only two halides), ωB97M-V is off by a mean of 0.20 eV (9.8%), which passes the limit of 12% that was set beforehand, as do its trends. It had no case like this one, so this counts as unchecked.", "On 14 measured vertical detachment energies (two thirds of them of metal halides' closed-shell anions), ωB97M-V is off by a mean of 0.13 eV (2.7%), but that is too few to judge. It gave no value for 1 more. Its mean signed error is -2.0%, and its largest is 0.22 eV. Its differences between related molecules are 17% off, and 5 of the 5 that are clearly not zero have the right sign. The other methods' mean errors are PBE0-D3(BJ) 11.1% on 14, r²SCAN-D4 15.0% on 14, B2GP-PLYP-D3(BJ) 5.4% on 14, CCSD(T) 1.2% on 14.", "On 16 measured thresholds of dissociative ionisation (of halomethanes, three hydrides and three carbonyls), ωB97M-V is off by a mean of 0.25 eV (2.1%), which passes the limit of 3% that was set beforehand, as do its trends. It had no case like this one, so this counts as unchecked.", "Vertical affinities and the other thresholds have no check of their own."], "check_of_the_search": "120 of these molecules, of up to 25 atoms, were drawn at random and calculated again from other starts, with twice the search. Of 63 main-group ones, 59 kept their ionisation energies and adiabatic affinity within 0.05 eV (about 0.5% of an ionisation energy), and in 1 a value changed by over 0.2 eV or only one search found the ion. Of 57 with a transition metal, 54 kept their ionisation energies and adiabatic affinity within 0.05 eV (about 0.5% of an ionisation energy), and in none a value changed by over 0.2 eV or only one search found the ion.", "check_in_a_second_code": "Psi4 1.11 repeated ωB97M-V's single points for 56 small molecules drawn at random, from its own first guess and with no search for the electronic state. Of 99 adiabatic ionisation energies and affinities, 88 agree within 0.02 eV (about 0.2% of an ionisation energy, or 1% of an affinity), and 9 differ by over 0.1 eV. In 8 of those Psi4's total energies are the higher, as they would be if it stopped in a higher state. The median difference is 0.3 meV. ", "doubts": ["Some of these results are doubtful; see the notes after them."], "ionisation": {"vertical_ionisation_energy": {"eV": {"ωB97M-V": 9.82, "PBE0-D3(BJ)": 9.56, "r²SCAN-D4": 9.15, "B2GP-PLYP-D3(BJ)": 9.88, "CCSD(T)": 9.71}, "agreement": "They agree on its sign, and span 0.73 eV (7% of ωB97M-V's).", "of_which_eV": {"spin–orbit": -0.01}}, "adiabatic_ionisation_energy": {"eV": {"ωB97M-V": 9.3, "PBE0-D3(BJ)": 9.12, "r²SCAN-D4": 8.79, "B2GP-PLYP-D3(BJ)": 9.4, "CCSD(T)": 9.07}, "agreement": "They agree on its sign, and span 0.61 eV (7% of ωB97M-V's).", "of_which_eV": {"zero-point": 0.05, "spin–orbit": 0.0}}, "the_ion's_relaxation_from_the_neutral's_structure_in_ωB97M-V_eV": -0.58, "the_orbital_that_is_emptied_in_ωB97M-V": {"percent_on": {"Cl 3p": 43, "As 4p": 25, "Ni 3d": 16, "As 4s": 8, "H 1s": 4}, "rms_radius_Å": 2.2, "without_that_electron_it_is_a": "doublet"}}, "attachment": {"vertical_electron_affinity": {"eV": {"ωB97M-V": 2.31, "PBE0-D3(BJ)": 2.21, "r²SCAN-D4": 2.16, "B2GP-PLYP-D3(BJ)": 2.82, "CCSD(T)": 2.47}, "agreement": "They agree on its sign, and span 0.66 eV (29% of ωB97M-V's).", "of_which_eV": {"spin–orbit": 0.0}}, "adiabatic_electron_affinity": {"eV": {"ωB97M-V": 2.52, "PBE0-D3(BJ)": 2.41, "r²SCAN-D4": 2.36, "B2GP-PLYP-D3(BJ)": 3.01, "CCSD(T)": 2.64}, "agreement": "They agree on its sign, and span 0.65 eV (26% of ωB97M-V's).", "of_which_eV": {"zero-point": 0.03, "spin–orbit": 0.0}}, "anion's_vertical_detachment_energy": {"eV": {"ωB97M-V": 2.75, "PBE0-D3(BJ)": 2.64, "r²SCAN-D4": 2.58, "B2GP-PLYP-D3(BJ)": 3.24, "CCSD(T)": 2.91}, "agreement": "They agree on its sign, and span 0.66 eV (24% of ωB97M-V's).", "of_which_eV": {"spin–orbit": 0.0}}, "the_ion's_relaxation_from_the_neutral's_structure_in_ωB97M-V_eV": -0.18, "the_extra_electron's_orbital_in_the_relaxed_anion_in_ωB97M-V": {"percent_on": {"Ni 3d": 90, "Cl 3p": 9}, "rms_radius_Å": 1.1, "without_that_electron_it_is_a": "triplet"}}, "breaking": {"a_threshold_is": "The least energy that an electron has to bring, for two parts at rest in their lowest forms. An ion can appear later than that, since no barrier or rate of breaking is calculated, and attachment happens only at the molecule's resonances, which aren't calculated either. A negative threshold means that the step gives out energy. To break a bond into neutrals or an ion pair, an electron usually has to excite the molecule first, which can take several eV more than the energy given. Only the breaks that are listed were calculated, and another, such as one within a ligand or the loss of H2 or HX, may need less.", "breaks": [{"parts": [{"species": "NiCl(AsH3)", "name": "(arsine)chloronickel", "spins": {"NiCl(AsH3)": "doublet", "NiCl(AsH3)⁺": "triplet", "NiCl(AsH3)⁻": "triplet"}, "in_ωB97M-V_eV": {"adiabatic ionisation energy": 8.25, "adiabatic electron affinity, to NiCl(AsH3)⁻ (rearranged)": 1.64}, "notes": ["NiCl(AsH3)⁻ has 1 stretched or broken As–H bond (3.17 Å) and 1 new Ni–H contact at a bonding distance (1.56 Å).", "In the search's def2-SVP, the lowest form with the neutral's bonds is a singlet 1.4 eV higher, which may not be a minimum."]}, {"species": "Cl", "name": "chlorine atom", "spins": {"Cl": "doublet", "Cl⁺": "triplet", "Cl⁻": "singlet"}, "in_ωB97M-V_eV": {"adiabatic ionisation energy": 12.99, "adiabatic electron affinity": 3.59}}], "thresholds": [{"bond dissociation energy at 0 K": "NiCl2(AsH3) → NiCl(AsH3) + Cl", "eV": {"ωB97M-V": 2.96, "PBE0-D3(BJ)": 3.08, "r²SCAN-D4": 3.31, "B2GP-PLYP-D3(BJ)": 2.37, "CCSD(T)": 2.87}, "agreement": "They agree on its sign, and span 0.94 eV (32% of ωB97M-V's).", "of_which_eV": {"zero-point": -0.03, "spin–orbit": -0.05}}, {"dissociative ionisation": "e⁻ + NiCl2(AsH3) → NiCl(AsH3)⁺ + Cl + 2 e⁻", "eV": {"ωB97M-V": 11.21, "PBE0-D3(BJ)": 11.18, "r²SCAN-D4": 11.29, "B2GP-PLYP-D3(BJ)": 11.14, "CCSD(T)": 11.25}, "agreement": "They agree on its sign, and span 0.15 eV (1% of ωB97M-V's).", "of_which_eV": {"zero-point": -0.02, "spin–orbit": -0.05}, "dissociation_energy_of_NiCl2(AsH3)⁺_into_these_in_ωB97M-V_eV": 1.91}, {"dissociative ionisation": "e⁻ + NiCl2(AsH3) → NiCl(AsH3) + Cl⁺ + 2 e⁻", "eV": {"ωB97M-V": 15.95, "PBE0-D3(BJ)": 16.06, "r²SCAN-D4": 16.34, "B2GP-PLYP-D3(BJ)": 15.26, "CCSD(T)": 15.77}, "agreement": "They agree on its sign, and span 1.08 eV (7% of ωB97M-V's).", "of_which_eV": {"zero-point": -0.03, "spin–orbit": -0.03}, "dissociation_energy_of_NiCl2(AsH3)⁺_into_these_in_ωB97M-V_eV": 6.65}, {"dissociative attachment": "e⁻ + NiCl2(AsH3) → NiCl(AsH3)⁻ (rearranged) + Cl", "eV": {"ωB97M-V": 1.33, "PBE0-D3(BJ)": 1.4, "r²SCAN-D4": 1.37, "B2GP-PLYP-D3(BJ)": 1.46, "CCSD(T)": 1.38}, "agreement": "They agree on its sign, and span 0.13 eV (10% of ωB97M-V's).", "of_which_eV": {"zero-point": -0.16, "spin–orbit": -0.04}, "dissociation_energy_of_NiCl2(AsH3)⁻_into_these_in_ωB97M-V_eV": 3.85}, {"dissociative attachment": "e⁻ + NiCl2(AsH3) → NiCl(AsH3) + Cl⁻", "eV": {"ωB97M-V": -0.62, "PBE0-D3(BJ)": -0.44, "r²SCAN-D4": -0.26, "B2GP-PLYP-D3(BJ)": -1.13, "CCSD(T)": -0.65}, "agreement": "They agree on its sign, and span 0.87 eV (140% of ωB97M-V's).", "of_which_eV": {"zero-point": -0.03, "spin–orbit": -0.01}, "dissociation_energy_of_NiCl2(AsH3)⁻_into_these_in_ωB97M-V_eV": 1.9}, {"ion pair": "e⁻ + NiCl2(AsH3) → NiCl(AsH3)⁺ + Cl⁻ + e⁻", "eV": {"ωB97M-V": 7.62, "PBE0-D3(BJ)": 7.66, "r²SCAN-D4": 7.72, "B2GP-PLYP-D3(BJ)": 7.64, "CCSD(T)": 7.73}, "agreement": "They agree on its sign, and span 0.11 eV (1% of ωB97M-V's).", "of_which_eV": {"zero-point": -0.02, "spin–orbit": -0.01}}]}, {"parts": [{"species": "NiCl2", "name": "nickel dichloride", "spins": {"NiCl2": "triplet", "NiCl2⁺": "doublet", "NiCl2⁻": "doublet"}, "in_ωB97M-V_eV": {"adiabatic ionisation energy": 11.39, "adiabatic electron affinity": 2.96}}, {"species": "AsH3", "name": "arsine", "spins": {"AsH3": "singlet", "AsH3⁺": "doublet"}, "in_ωB97M-V_eV": {"adiabatic ionisation energy": 9.71}, "notes": ["No form of AsH3⁻ was found that holds its electron and lies less than 1 eV above AsH3, in ωB97X-D3(BJ) and without zero-point energy."]}], "thresholds": [{"bond dissociation energy at 0 K": "NiCl2(AsH3) → NiCl2 + AsH3", "eV": {"ωB97M-V": 0.61, "PBE0-D3(BJ)": 0.69, "r²SCAN-D4": 0.67, "B2GP-PLYP-D3(BJ)": 0.7, "CCSD(T)": 0.63}, "agreement": "They agree on its sign, and span 0.09 eV (15% of ωB97M-V's).", "of_which_eV": {"zero-point": -0.07, "spin–orbit": -0.01}}, {"dissociative ionisation": "e⁻ + NiCl2(AsH3) → NiCl2⁺ + AsH3 + 2 e⁻", "eV": {"ωB97M-V": 12.0, "PBE0-D3(BJ)": 11.95, "r²SCAN-D4": 12.02, "B2GP-PLYP-D3(BJ)": 12.14, "CCSD(T)": 12.2}, "agreement": "They agree on its sign, and span 0.25 eV (2% of ωB97M-V's).", "of_which_eV": {"zero-point": -0.08, "spin–orbit": -0.01}, "dissociation_energy_of_NiCl2(AsH3)⁺_into_these_in_ωB97M-V_eV": 2.69}, {"dissociative ionisation": "e⁻ + NiCl2(AsH3) → NiCl2 + AsH3⁺ + 2 e⁻", "eV": {"ωB97M-V": 10.32, "PBE0-D3(BJ)": 10.38, "r²SCAN-D4": 10.39, "B2GP-PLYP-D3(BJ)": 10.35, "CCSD(T)": 10.33}, "agreement": "They agree on its sign, and span 0.07 eV (1% of ωB97M-V's).", "of_which_eV": {"zero-point": -0.08, "spin–orbit": -0.01}, "dissociation_energy_of_NiCl2(AsH3)⁺_into_these_in_ωB97M-V_eV": 1.02}, {"dissociative attachment": "e⁻ + NiCl2(AsH3) → NiCl2⁻ + AsH3", "eV": {"ωB97M-V": -2.35, "PBE0-D3(BJ)": -2.14, "r²SCAN-D4": -1.96, "B2GP-PLYP-D3(BJ)": -2.73, "CCSD(T)": -2.41}, "agreement": "They agree on its sign, and span 0.77 eV (33% of ωB97M-V's).", "of_which_eV": {"zero-point": -0.08, "spin–orbit": -0.03}, "dissociation_energy_of_NiCl2(AsH3)⁻_into_these_in_ωB97M-V_eV": 0.17}, {"ion pair": "e⁻ + NiCl2(AsH3) → NiCl2⁻ + AsH3⁺ + e⁻", "eV": {"ωB97M-V": 7.37, "PBE0-D3(BJ)": 7.56, "r²SCAN-D4": 7.76, "B2GP-PLYP-D3(BJ)": 6.92, "CCSD(T)": 7.28}, "agreement": "They agree on its sign, and span 0.84 eV (11% of ωB97M-V's).", "of_which_eV": {"zero-point": -0.09, "spin–orbit": -0.03}}]}], "notes": ["In ωB97M-V the lowest dissociative ionisation here is e⁻ + NiCl2(AsH3) → NiCl2 + AsH3⁺ + 2 e⁻, at 10.32 eV. It's the lowest in the other methods too.", "In ωB97M-V the lowest dissociative attachment here is e⁻ + NiCl2(AsH3) → NiCl2⁻ + AsH3, at -2.35 eV. It's the lowest in the other methods too."]}, "structures": [{"species": "NiCl2(AsH3)", "spin": "triplet", "⟨S²⟩_in_ωB97M-V": 2.01, "spins_relaxed": ["singlet", "triplet"], "electronic_energies_of_other_low_spins_over_this_one_eV": {"singlet": {"ωB97M-V": 0.43, "PBE0-D3(BJ)": 0.38, "r²SCAN-D4": 0.31, "B2GP-PLYP-D3(BJ)": 0.5, "note": "This is a mixture of spins (⟨S²⟩ is 0.65 in ωB97M-V), so the pure singlet's gap may differ much."}}, "in_ωB97X-D3(BJ)": {"parts": [{"part": "Ni", "count": 1, "Hirshfeld_charge_e": 0.27, "Hirshfeld_spin": 1.61}, {"part": "Cl", "count": 2, "distances_Å": {"Ni–Cl": 2.122}, "Hirshfeld_charge_e": -0.29, "Hirshfeld_spin": 0.14}, {"part": "AsH3", "count": 1, "distances_Å": {"Ni–As": 2.414}, "Hirshfeld_charge_e": 0.31, "Hirshfeld_spin": 0.12}], "angles_degrees": {"As–Ni–Cl": [97, 102], "Cl–Ni–Cl": [161]}, "zero_point_energy_eV": 0.744, "harmonic_wavenumbers_cm⁻¹": "44 60 70 104 220 319 337 370 463 909 1024 1027 2343 2358 2359", "atoms_Å": "Ni 0.000 0.000 0.000; Cl -0.564 -1.969 0.553; Cl -0.073 2.109 -0.286; As 2.221 -0.328 -0.887; H 3.333 0.392 -0.186; H 2.471 0.164 -2.281; H 2.834 -1.693 -0.989"}}, {"species": "NiCl2(AsH3)⁺", "spin": "doublet", "⟨S²⟩_in_ωB97M-V": 0.83, "spins_relaxed": ["doublet", "quartet"], "starts_relaxed": {"by the learned potential": 44, "by DFT": 16}, "in_ωB97X-D3(BJ)": {"parts": [{"part": "Ni", "count": 1, "Hirshfeld_charge_e": 0.35, "Hirshfeld_spin": 0.97}, {"part": "Cl", "count": 1, "distances_Å": {"Ni–Cl": 2.036}, "Hirshfeld_charge_e": -0.05, "Hirshfeld_spin": 0.09}, {"part": "Cl", "count": 1, "distances_Å": {"Ni–Cl": 2.054}, "Hirshfeld_charge_e": -0.04, "Hirshfeld_spin": 0.05}, {"part": "AsH3", "count": 1, "distances_Å": {"Ni–As": 2.24}, "Hirshfeld_charge_e": 0.73, "Hirshfeld_spin": -0.11}], "angles_degrees": {"As–Ni–Cl": [84, 93], "Cl–Ni–Cl": [177]}, "zero_point_energy_eV": 0.795, "harmonic_wavenumbers_cm⁻¹": "36 90 126 135 322 388 527 536 588 868 969 996 2391 2419 2424", "atoms_Å": "Ni 0.000 0.000 0.000; Cl -0.492 -1.867 0.646; Cl 0.608 1.859 -0.630; As 1.904 -0.701 -0.947; H 3.055 -0.080 -0.237; H 1.946 -0.307 -2.381; H 2.060 -2.180 -0.874"}}, {"species": "NiCl2(AsH3)⁻", "spin": "doublet", "⟨S²⟩_in_ωB97M-V": 0.76, "spins_relaxed": ["doublet", "quartet"], "starts_relaxed": {"by the learned potential": 26, "by DFT": 9}, "in_ωB97X-D3(BJ)": {"parts": [{"part": "Ni", "count": 1, "Hirshfeld_charge_e": -0.09, "Hirshfeld_spin": 0.91}, {"part": "Cl", "count": 1, "distances_Å": {"Ni–Cl": 2.225}, "Hirshfeld_charge_e": -0.49, "Hirshfeld_spin": 0.03}, {"part": "Cl", "count": 1, "distances_Å": {"Ni–Cl": 2.253}, "Hirshfeld_charge_e": -0.48, "Hirshfeld_spin": 0.03}, {"part": "AsH3", "count": 1, "distances_Å": {"Ni–As": 2.32}, "Hirshfeld_charge_e": 0.06, "Hirshfeld_spin": 0.03}], "angles_degrees": {"As–Ni–Cl": [95, 113], "Cl–Ni–Cl": [151]}, "zero_point_energy_eV": 0.709, "harmonic_wavenumbers_cm⁻¹": "32 53 82 101 206 261 286 332 340 941 1036 1038 2223 2255 2259", "atoms_Å": "Ni 0.000 0.000 0.000; Cl -0.210 1.889 -1.157; Cl 1.243 -1.711 0.777; As -1.985 -0.716 0.963; H -2.032 -0.924 2.463; H -2.486 -2.109 0.641; H -3.362 -0.074 0.889"}}], "notes_on_the_results": {"doubts": ["The double hybrid lies 0.69 eV outside the other functionals' range for e⁻ + NiCl2(AsH3) → NiCl(AsH3) + Cl⁺ + 2 e⁻. Either side may be wrong, as where one determinant describes a species badly.", "In the reference determinant of CCSD(T), NiCl2(AsH3)⁺ is a mixture of spins (⟨S²⟩ is 1.15, against 0.75 for a pure doublet), which makes CCSD(T) and B2GP-PLYP-D3(BJ) less sure.", "In r²SCAN-D4, NiCl(AsH3)⁺ slid away from the electronic state that it started in.", "The methods disagree on the spin of NiCl2⁺: the quartet is lower in PBE0-D3(BJ) and r²SCAN-D4, by up to 0.57 eV. The relaxed NiCl2⁺ is taken as the doublet in every method.", "The methods disagree on the spin of NiCl2⁺: in CCSD(T) the quartet, at the neutral's structure, is 0.12 eV below the relaxed doublet that is given, in electronic energy.", "In ωB97M-V, NiCl2⁺ is a mixture of spins (⟨S²⟩ is 1.50, against 0.75 for a pure doublet), and no energy is corrected for that.", "In ωB97M-V, NiCl2(AsH3)⁺ at the neutral's structure is a mixture of spins (⟨S²⟩ is 1.07, against 0.75 for a pure doublet), and no energy is corrected for that."]}, "run_times": ["ωB97X-D3(BJ) relaxations of a neutral species, with its vibrations, and its single points in four functionals and with spin–orbit coupling, and its ions at that structure, its Hartree–Fock orbitals and its dipole in small fields, in PySCF, 5 runs (1 to 7 atoms): 20 to 2,279 s each on 4 vCPUs (AMD EPYC).", "CCSD(T) in a quadruple-zeta basis, in PySCF, 12 runs (6 to 7 atoms): 141 to 1,641 s each on 16 vCPUs (AMD EPYC, Intel Xeon).", "search over the ions' shapes, conformers and spins, with the learned potential OrbMol-v2, 4 runs (3 to 7 atoms): 11 to 36 s each on 4 vCPUs (AMD EPYC).", "ωB97X-D3(BJ) relaxations of a cation, with its vibrations, and its single points in four functionals and with spin–orbit coupling, in PySCF, 5 runs (1 to 7 atoms): 14 to 3,278 s each on 4 vCPUs (AMD EPYC).", "ωB97X-D3(BJ) relaxations of an anion, with its vibrations, and its single points in four functionals and with spin–orbit coupling, in PySCF, 4 runs (1 to 7 atoms): 13 to 2,042 s each on 4 vCPUs (AMD EPYC).", "search over shapes, conformers and spins, with the learned potential OrbMol-v2 (6 atoms): 20 s on 4 vCPUs (Intel Xeon).", "CCSD(T) in a quadruple-zeta basis, in PySCF, 5 runs (1 to 4 atoms): 6 to 17 s each on 4 vCPUs (AMD EPYC, Intel Xeon).", "CCSD(T) in a quadruple-zeta basis, in PySCF, 6 runs (3 atoms): 332 to 865 s each on 8 vCPUs (AMD EPYC, Intel Xeon).", "ωB97X-D3(BJ) relaxations of an anion, in PySCF (4 atoms): 55 s on 4 vCPUs (AMD EPYC)."]}